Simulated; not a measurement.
{"film": "amorphous In–Ga oxide (In:Ga = 1:1)", "defect": "a proton", "series": "Protons in whole cells of amorphous In–Ga–Zn oxides, from film to film", "method": "Plane-wave PAW DFT in our DFT code, at the one k-point (¼, ¼, ¼) and at the film's own fixed lattice. r²SCAN found the structures, with the middle of a smooth cutoff at 330 eV in the searches and then at 540 eV. HSE06, DD-PBE0 and HISS are single points at those structures, at 510 eV. DD-PBE0 has 1/ε∞ = 0.275 of exact exchange, by the film's calculated ε∞, and HISS is a double range-separated hybrid. An even number of electrons was relaxed without spin, and then tested for a lower magnetic state in r²SCAN, but not in the hybrids. \"HSE06, relaxed\" has each structure converged again in HSE06. The search alone was at the k-point (½, ½, ½). A site is named by the metals about its O in the perfect film. The proton was relaxed from three starts on every O, and from more on the lower ones, with no anneal of the film. The hydride was relaxed in holes throughout the cell, and again about the lowest. A minimum or a hop wasn't kept if its atoms that move over 0.5 Å are 20 or more, and form a chain across the cell, and so join their own images. A glass can relax for good when it's disturbed. So at low or limiting minima the defect was undone and the film relaxed, and any gain of over 0.05 eV was added back there, and at each minimum that is nearer to that film than to the first. That test can miss a gain, so a low site may still owe some of its depth to one. It can also find a gain that a form hadn't taken, which puts that form too high. At −1, H was also searched throughout the cell as a hydroxyl beside two electrons that metals trap, mostly by drawing two metals together as the O between them made way. That search was at (¼, ¼, ¼), and passed over any form whose undoing left the glass itself lower. Each such form has its own correction for images. It had no hops, so how fast it arises is unknown. Hops between those minima were then tried in rounds, the likeliest to carry the flow first, by nudged elastic bands or from guessed saddles, and each saddle was converged and relaxed down both sides. It gets the lesser of their gains, and lies no lower than either. A converged elastic band also joins its own ends, at its top, and a low one that failed to was run longer, with twice the images. A band can step over a narrow saddle or a gain, or pass through a minimum or a hop that spans the cell, and so may join its ends too low. The search paired only minima whose O lie within 3.5 Å in the perfect film, and tried at most two hops between two O. But the film can shift two O together, so a last stage also allowed pairs whose O lie further apart, and any hop that was guessed to be low. It tried those that were likely to lower the way across, in up to six rounds. The long-range barrier is the top of the lowest way that was found from a site to its own periodic image, over the cell's lowest site, without the zero-point energy. The diffusivity D is that of one defect in equilibrium on the whole periodic network, as the mean of three axes. The search aims at the lowest way in any direction, so D is often that of one channel, which repeats from cell to cell. Rates are from harmonic transition-state theory with quantum modes and no thermal expansion, times Skodje and Truhlar's tunnelling factor for a parabolic barrier. A prefactor is one saddle's rate divided by exp(−barrier/kT), so it includes the zero-point energy, which the barrier leaves out. Every method's rate has r²SCAN's prefactor, in which any other mode within 15 cm⁻¹ of zero counts as 15. The modes are the whole cell's, at the search's settings. A site's share of the time includes its vibrations' free energy, and a rate from the lowest site counts only for that site's share. Only the sites and saddles that matter most were converged at 540 eV, and have their own hybrids and modes. The rest keep the search's energies, moved as those moved on average, though a hybrid can reorder them by a few tenths of an eV. A linear fit of ours, of the hybrids' energies to interatomic distances, then picked any further minima of charge +1 that a hybrid might put under the lowest, and up to three of those were converged too. One was passed over if it lay in another relaxed film, or if its own or a neighbour's undoing showed a gain in r²SCAN, or by that fit one of over half its depth in a hybrid. No value is the fit's. It also picked saddles to converge, where their assumed heights made a hybrid's way across seem too low or too high. A step's free energy is never taken as lower than that of either end. Where unconverged minima more than halved D in that way, the weightiest were converged too. A missed hop would make D too low, and a missed deeper site too high. A real film also has rarer and deeper sites than one cell, and other defects that trap, so fewer defects should move more slowly there. A formation energy has the Fermi level at the same method's conduction edge, with the atoms at rest, counts O from ½O₂ and H from ½H₂, and has Kumagai and Oba's correction for a charge's images, as the mean over the cell's converged structures at that charge. The level is the Fermi level at which the lowest forms that were found at the two charges tie, wherever they lie in the cell. It's counted from that edge, so one in the gap is negative. D at the edge is for the Fermi level at the conduction edge, if the proton freely becomes the cell's lowest hydride or, where that was searched, its lowest hydroxyl beside two trapped electrons, which are assumed not to move. It counts H's own three modes in each. A hydride can in fact hop, which may raise it by several decades where the (+1/−1) level is in the gap, while a lower form at −1 would lower it. In, Ga and Zn count as bonded to O within 2.65, 2.35 and 2.5 Å, and to H within 2.45, 2.2 and 2.25. A bond to O is broken or made if it passes that by 0.15 Å on both sides.", "film's_making": "The film is modelled by 8 cubic, periodic and stoichiometric cells of 180 atoms, with no surface and no hydrogen of their own. A learned potential cooled each from a melt, at 10 K/ps from 1,900 to 700 K, at no pressure. r²SCAN relaxed the cells to zero pressure, though a cube keeps a shear stress of about 1 GPa, and aged them: it put a vacancy (neutral, and +2) or a proton at each O, or a hydride beside each metal atom, relaxed, undid that and relaxed again, and kept any form that was over 0.04 eV lower with no O–O or metal–metal bond. A wider search can still find lower ones. A sputtered or ALD film isn't made so, and its structure may differ.", "known_errors": "In six cells of different compositions, r²SCAN's search went on with more starts at every O and about 70% more hops, but within its limits on which minima it pairs. That moved the barrier by at most 0.04 eV (3%), and D at 300 °C by at most 0.4 of a decade. An anneal by a learned potential, of 32 ps at up to 900 K, then led to a deeper site in two, by 0.12 and 0.18 eV (9 and 15% of the barrier, and about a decade in D), or in all six, by up to 0.5, if changes that span the cell count. In 14 cells the lowest site and the two weightiest saddles were converged again in a cell eight times as large, in r²SCAN at the lower cutoff and with no new search. The heights of 27 saddles moved by 0.12 eV (root mean square; 9% of the mean barrier), and by up to 0.3, while 1 didn't converge. None of those cells was of lowered density. Some of a site's depth in a hybrid may be a gain of the film's that r²SCAN lacks. The remaining tests were of single hops in such films. At the full cutoff and with opposite finite differences, 12 hops' r²SCAN prefactors moved by 0.08 of a decade (root mean square; 20%), but the harmonic approximation itself wasn't tested. At the same structures, 31 r²SCAN barriers differed in VASP by 0.05 eV (root mean square; 6%). Against the RPA at the same structures, 36 barriers of defects with H were on average 12% lower in r²SCAN, and 7 to 8% in HSE06 and DD-PBE0, while HISS's scattered by 12%. For 24 of bare vacancies, the root mean square difference was 5% in HSE06 and DD-PBE0, 10% in r²SCAN and 14% in HISS.", "lab_check": "For H⁺ in crystalline In₂O₃, HSE06's diffusivity at 450 °C was 6 times the measured one, within our bar of 30 times, but its activation energy was 44% (0.21 eV) too high, which misses our bar of 25%. In amorphous InGaZnO₄, HSE06's diffusivity (a geometric mean of eight cells) was off from four measured ones by a factor of 12 (from the logarithms' root mean square), within the bar of 30, being about 12 times too low at 100 °C and 19 times too high at 400. Its activation energy was 54% (0.44 eV) over the slope through those four, which misses the bar of 25%, and the other methods' were 46 to 68% over. The search was widened after the first comparison, in which HSE06 had a factor of 14 and 61%. The four are from one study, by way of a later paper's figure, of films rich in H whose ratio we took to be 1:1:1, and don't lie on one line: deuterium's slope up to 200 °C is 0.89 eV, and H's from 300 °C is 1.29. In crystalline ZnO, where we set no bar as measured slopes disagree, HSE06's diffusivity at 300 °C was about 85 times two measured ones, which traps may lower. Models of films' anneals and transistors' drift that were built on like calculations have missed their tests against measurements.", "cell": {"name": "cell 2", "atoms": "In36 Ga36 O108", "side_Å": 13.21, "film's_density_g/cm³": 6.02, "defects_per_cm³": "4e+20"}, "search": "480 relaxations and 376 tried hops (16 of them in the last stage) gave 340 minima and 293 saddles that were kept. Of those, 6 sites and 20 tops were converged at 540 eV and kept, which in r²SCAN at 300 °C have 94% of the defect's time and 79% of the resistance. The main ones are given.", "lowest_sites": [{"site": "O 126 (In2Ga)", "hydrogen": [{"nearest_O_Å": 0.968, "next_O_Å": 2.43, "between_those_O_Å": 3.4, "nearest_O's_metals": "Ga at 1.94 Å (5 O), In at 2.22 Å (6 O)", "Bader_charge_e": 0.58}], "film's_change": {"furthest_move": "In by 1.50 Å", "move_over_0.5_Å": "1 In and 2 O", "bonds_broken": "3 In–O", "bonds_made": "4 In–O"}, "over_the_lowest_eV": {"r²SCAN": 0.0, "HSE06": 0.0, "DD-PBE0": 0.0, "HISS": 0.0, "HSE06, relaxed": 0.0}, "share_of_the_defect's_time_in_r²SCAN": {"100 °C": "54%", "400 °C": "18%"}}, {"site": "O 151 (In2Ga)", "hydrogen": [{"nearest_O_Å": 0.972, "next_O_Å": 2.13, "between_those_O_Å": 2.84, "nearest_O's_metals": "Ga at 1.95 Å (5 O), In at 2.09 Å (6 O), In at 2.44 Å (6 O)", "Bader_charge_e": 0.62}], "film's_change": {"furthest_move": "O by 0.16 Å"}, "over_the_lowest_eV": {"r²SCAN": 0.14, "HSE06": 0.2, "DD-PBE0": 0.22, "HISS": 0.26, "HSE06, relaxed": 0.2}, "share_of_the_defect's_time_in_r²SCAN": {"100 °C": "3%", "400 °C": "6%"}}, {"site": "O 165 (InGa2)", "hydrogen": [{"nearest_O_Å": 1.007, "next_O_Å": 1.5, "between_those_O_Å": 2.46, "nearest_O's_metals": "Ga at 1.88 Å (4 O), Ga at 1.94 Å (5 O)", "Bader_charge_e": 0.64}], "film's_change": {"furthest_move": "O by 1.36 Å", "move_over_0.5_Å": "3 O and 2 In", "bonds_broken": "2 In–O", "bonds_made": "2 In–O and 2 Ga–O"}, "over_the_lowest_eV": {"r²SCAN": 0.14, "HSE06": 0.26, "DD-PBE0": 0.31, "HISS": 0.54, "HSE06, relaxed": 0.28}, "share_of_the_defect's_time_in_r²SCAN": {"100 °C": "28%", "400 °C": "32%"}}, {"site": "O 156 (In2Ga)", "hydrogen": [{"nearest_O_Å": 0.974, "next_O_Å": 2.28, "between_those_O_Å": 3.15, "nearest_O's_metals": "Ga at 1.98 Å (5 O), In at 2.22 Å (6 O)", "Bader_charge_e": 0.6}], "film's_change": {"furthest_move": "O by 0.69 Å", "move_over_0.5_Å": "2 O", "bonds_broken": "1 In–O", "bonds_made": "1 In–O and 2 Ga–O"}, "over_the_lowest_eV": {"r²SCAN": 0.19, "HSE06": 0.36, "DD-PBE0": 0.41, "HISS": 0.67, "HSE06, relaxed": 0.34}, "share_of_the_defect's_time_in_r²SCAN": {"100 °C": "12%", "400 °C": "30%"}}], "lowest_way_across_in_r²SCAN": {"steps": 15, "sites": "O 127 (InGa2), O 80 (InGa2), O 108 (In2Ga2), O 165 (InGa2), O 129 (Ga3), O 162 (In2Ga2), O 177 (In2Ga), O 127 (InGa2)"}, "limiting_steps": [{"step": "the proton moves to another O, with its O–H bond whole at the top", "top": "a saddle", "sites": ["InGa2", "Ga3"], "H_moves_Å": 3.03, "film's_change": {"furthest_move": "O by 0.59 Å", "move_over_0.5_Å": "2 O and 1 Ga", "bonds_broken": "2 Ga–O", "bonds_made": "1 In–O and 1 Ga–O"}, "hydrogen": [{"nearest_O_Å": 1.005, "next_O_Å": 1.64, "between_those_O_Å": 2.53, "nearest_O's_metals": "Ga at 1.87 Å (4 O), Ga at 1.89 Å (4 O)", "Bader_charge_e": 0.63}], "atoms_within_3.5_Å_of_the_moving_H_xyz": "H 0.00 0.00 0.00; O -0.64 0.66 0.41; O 1.52 -0.26 -0.54; Ga 0.68 1.55 1.41; Ga -1.27 1.34 -1.23; O -1.62 -1.73 0.12; Ga 1.78 -2.05 -0.26; O -1.59 -0.14 -2.22; Ga -1.24 -1.92 -1.71; Ga -2.71 -0.68 1.08; O 0.42 -2.91 -1.21; O -0.16 2.57 -1.90; Ga 2.59 0.45 -1.87; O 1.04 3.06 0.53; O -0.14 1.47 3.07", "imaginary_wavenumber_cm⁻¹": 143, "over_the_lowest_site_eV": {"r²SCAN": 1.17, "HSE06": 1.14, "DD-PBE0": 1.14, "HISS": 1.16, "HSE06, relaxed": 1.16}, "prefactor_from_r²SCAN's_lowest_site_THz": {"100 °C": 3.4, "200 °C": 3.4, "300 °C": 3.3, "400 °C": 3.2}, "share_of_the_network's_resistance_in_r²SCAN": {"100 °C": "43%", "400 °C": "18%"}}, {"step": "the proton moves to another O, with its O–H bond whole at the top", "top": "a saddle", "sites": ["InGa2", "In2Ga"], "H_moves_Å": 2.49, "film's_change": {"furthest_move": "O by 0.83 Å", "move_over_0.5_Å": "1 O and 1 Ga", "bonds_made": "1 Ga–O"}, "hydrogen": [{"nearest_O_Å": 1.014, "next_O_Å": 1.66, "between_those_O_Å": 2.57, "nearest_O's_metals": "Ga at 1.87 Å (4 O), In at 2.37 Å (6 O), In at 2.57 Å (6 O)", "Bader_charge_e": 0.64}], "atoms_within_3.5_Å_of_the_moving_H_xyz": "H 0.00 0.00 0.00; O 0.56 0.73 -0.42; O -0.04 -1.40 0.88; Ga 2.05 0.49 0.68; In -0.42 -2.68 -0.73; O -1.68 0.88 2.12; O -1.21 -1.44 -2.14; In 1.65 0.04 -2.41; Ga -1.82 2.24 0.96; Ga 1.35 -2.33 1.58; O 1.43 -1.98 -2.24; O 2.82 -1.11 1.43; O 3.23 0.63 -0.77; O -0.23 3.33 0.89; O 2.22 1.41 2.25; In 0.89 3.19 -1.08", "imaginary_wavenumber_cm⁻¹": 71, "over_the_lowest_site_eV": {"r²SCAN": 1.28, "HSE06": 1.39, "DD-PBE0": 1.42, "HISS": 1.59, "HSE06, relaxed": 1.4}, "prefactor_from_r²SCAN's_lowest_site_THz": {"100 °C": 19.0, "200 °C": 14.0, "300 °C": 11.0, "400 °C": 10.0}, "share_of_the_network's_resistance_in_r²SCAN": {"100 °C": "15%", "400 °C": "9%"}}, {"step": "the proton turns on its O", "top": "a saddle", "sites": ["In2Ga"], "H_moves_Å": 2.46, "film's_change": {"furthest_move": "O by 0.59 Å", "move_over_0.5_Å": "1 O"}, "hydrogen": [{"nearest_O_Å": 0.963, "next_O_Å": 2.34, "between_those_O_Å": 3.13, "nearest_O's_metals": "Ga at 1.94 Å (4 O), In at 2.25 Å (6 O)", "Bader_charge_e": 0.52}], "atoms_within_3.5_Å_of_the_moving_H_xyz": "H 0.00 0.00 0.00; O -0.69 0.57 0.36; Ga -0.60 -0.27 2.10; In 1.12 -0.54 -1.89; O 2.33 0.05 -0.28; In 0.02 2.57 -0.40; O 0.22 1.33 -2.24; O -0.68 -2.01 1.63; O 0.83 0.67 2.78; O 0.57 -2.50 -1.61; O -2.10 -1.98 -1.49; O 1.75 2.77 0.67; In -1.25 -3.19 -0.11", "imaginary_wavenumber_cm⁻¹": 582, "over_the_lowest_site_eV": {"r²SCAN": 1.32, "HSE06": 1.35, "DD-PBE0": 1.36, "HISS": 1.39, "HSE06, relaxed": 1.36}, "prefactor_from_r²SCAN's_lowest_site_THz": {"100 °C": 25.0, "200 °C": 23.0, "300 °C": 23.0, "400 °C": 22.0}, "share_of_the_network's_resistance_in_r²SCAN": {"100 °C": "6%", "400 °C": "13%"}}, {"step": "the proton turns on its O", "top": "a saddle", "sites": ["In2Ga"], "H_moves_Å": 2.47, "film's_change": {"furthest_move": "O by 0.60 Å", "move_over_0.5_Å": "1 O"}, "hydrogen": [{"nearest_O_Å": 0.963, "next_O_Å": 2.32, "between_those_O_Å": 3.11, "nearest_O's_metals": "Ga at 1.93 Å (4 O), In at 2.24 Å (6 O)", "Bader_charge_e": 0.53}], "atoms_within_3.5_Å_of_the_moving_H_xyz": "H 0.00 0.00 0.00; O -0.70 0.56 0.35; Ga -0.61 -0.27 2.09; In 1.13 -0.55 -1.88; O 2.31 0.04 -0.24; In 0.01 2.55 -0.41; O 0.24 1.32 -2.23; O -0.67 -2.01 1.64; O 0.82 0.65 2.80; O 0.56 -2.50 -1.60; O -2.10 -1.97 -1.46; O 1.74 2.78 0.66; In -1.26 -3.20 -0.10", "imaginary_wavenumber_cm⁻¹": 582, "over_the_lowest_site_eV": {"r²SCAN": 1.35, "HSE06": 1.34, "DD-PBE0": 1.35, "HISS": 1.34, "HSE06, relaxed": 1.34}, "prefactor_from_r²SCAN's_lowest_site_THz": {"100 °C": 28.0, "200 °C": 27.0, "300 °C": 27.0, "400 °C": 27.0}, "share_of_the_network's_resistance_in_r²SCAN": {"100 °C": "2%", "400 °C": "9%"}, "sets_the_barrier_in": ["HSE06", "DD-PBE0", "HSE06, relaxed"]}, {"step": "the film rearranges about the defect", "top": "a saddle", "sites": ["InGa2"], "H_moves_Å": 0.19, "film's_change": {"furthest_move": "O by 1.18 Å", "move_over_0.5_Å": "1 O and 1 Ga", "bonds_broken": "1 Ga–O", "bonds_made": "2 Ga–O"}, "hydrogen": [{"nearest_O_Å": 1.023, "next_O_Å": 1.71, "between_those_O_Å": 2.72, "nearest_O's_metals": "Ga at 1.98 Å (5 O), Ga at 2.06 Å (5 O), In at 2.27 Å (6 O)", "Bader_charge_e": 0.64}], "atoms_within_3.5_Å_of_the_moving_H_xyz": "H 0.00 0.00 0.00; O 0.81 0.09 0.62; O -1.51 0.01 -0.80; Ga 1.92 -1.52 0.92; Ga 0.38 0.50 2.59; In -2.36 1.35 0.50; O -0.91 1.79 2.10; In 2.25 1.85 0.58; O 0.49 -0.61 -2.93; O 2.44 1.21 -1.54; O 0.82 -3.02 0.56; O 0.84 -1.34 2.77; O 2.57 -1.72 -0.85; In -1.68 -1.05 -2.55; O -2.67 -0.40 1.83; Ga 1.18 1.16 -2.82; O -0.16 2.43 -2.38; In 1.01 -2.68 -1.91", "imaginary_wavenumber_cm⁻¹": 58, "over_the_lowest_site_eV": {"r²SCAN": 1.22, "HSE06": 1.4, "DD-PBE0": 1.46, "HISS": 1.73, "HSE06, relaxed": 1.42}, "prefactor_from_r²SCAN's_lowest_site_THz": {"100 °C": 1000.0, "200 °C": 630.0, "300 °C": 460.0, "400 °C": 380.0}, "share_of_the_network's_resistance_in_r²SCAN": {"100 °C": "1%", "400 °C": "0%"}, "sets_the_barrier_in": ["r²SCAN"]}, {"step": "the proton turns on its O", "top": "a saddle", "sites": ["In2Ga"], "H_moves_Å": 2.06, "film's_change": {"furthest_move": "O by 0.32 Å"}, "hydrogen": [{"nearest_O_Å": 0.957, "next_O_Å": 2.3, "between_those_O_Å": 2.97, "nearest_O's_metals": "In at 2.03 Å (6 O), In at 2.16 Å (6 O)", "Bader_charge_e": 0.58}], "atoms_within_3.5_Å_of_the_moving_H_xyz": "H 0.00 0.00 0.00; O 0.40 0.23 -0.84; O -2.14 0.48 0.68; Ga -1.22 -0.11 2.19; In 1.61 1.87 -0.91; O -0.06 1.28 2.35; O 1.29 -2.36 0.81; O -1.32 -1.90 1.71; In 0.98 -0.99 -2.52; Ga -0.38 -2.94 0.31; O 0.34 -2.95 -1.56; In -3.11 -1.28 0.25", "imaginary_wavenumber_cm⁻¹": 563, "over_the_lowest_site_eV": {"r²SCAN": 1.23, "HSE06": 1.3, "DD-PBE0": 1.33, "HISS": 1.47, "HSE06, relaxed": 1.31}, "prefactor_from_r²SCAN's_lowest_site_THz": {"100 °C": 300.0, "200 °C": 250.0, "300 °C": 230.0, "400 °C": 220.0}, "share_of_the_network's_resistance_in_r²SCAN": {"100 °C": "0%", "400 °C": "1%"}, "sets_the_barrier_in": ["HISS"]}], "long-range_barrier_eV": {"r²SCAN": 1.22, "HSE06": 1.34, "DD-PBE0": 1.35, "HISS": 1.47, "HSE06, relaxed": 1.34}, "its_range_across_methods": {"eV": 0.24, "percent_of_their_mean": 18}, "that_barrier_plus_the_lowest_site's_formation_energy_eV": {"r²SCAN": 0.01, "HSE06": 0.22, "DD-PBE0": 0.59, "HISS": 0.55, "HSE06, relaxed": 0.27}, "level_(+1/−1)_between_the_lowest_forms,_with_H⁻_alone_at_−1,_from_the_conduction_edge_eV": {"r²SCAN": 1.13, "HSE06": 1.06, "DD-PBE0": 0.67, "HISS": 0.78, "HSE06, relaxed": 1.0}, "that_level_with_the_lower_of_H⁻_and_a_hydroxyl_beside_two_trapped_electrons_eV": {"r²SCAN": 0.99, "HSE06": 0.87, "DD-PBE0": 0.5, "HISS": 0.69, "HSE06, relaxed": 0.82}, "methods_agree_on_that_one's_sign": true, "note_on_it": "In r²SCAN it rests on a shallow trap, whose electrons the band may take in a larger cell.", "diffusivity": {"100 °C": {"log10_of_D_in_cm²/s": {"r²SCAN": -17.7, "HSE06": -18.2, "DD-PBE0": -18.6, "HISS": -19.4, "HSE06, relaxed": -18.3}, "range_in_decades": 1.7, "log10_of_D_at_the_edge": "the same", "proton's_over_deuteron's_in_r²SCAN": 1.4}, "200 °C": {"log10_of_D_in_cm²/s": {"r²SCAN": -14.4, "HSE06": -14.6, "DD-PBE0": -14.8, "HISS": -15.5, "HSE06, relaxed": -14.6}, "range_in_decades": 1.1, "log10_of_D_at_the_edge": "the same", "proton's_over_deuteron's_in_r²SCAN": 1.4}, "300 °C": {"log10_of_D_in_cm²/s": {"r²SCAN": -12.2, "HSE06": -12.2, "DD-PBE0": -12.4, "HISS": -13.0, "HSE06, relaxed": -12.3}, "range_in_decades": 0.7, "log10_of_D_at_the_edge": "the same", "proton's_over_deuteron's_in_r²SCAN": 1.4}, "400 °C": {"log10_of_D_in_cm²/s": {"r²SCAN": -10.7, "HSE06": -10.7, "DD-PBE0": -10.7, "HISS": -11.2, "HSE06, relaxed": -10.7}, "range_in_decades": 0.6, "log10_of_D_at_the_edge": "the same", "proton's_over_deuteron's_in_r²SCAN": 1.4}}, "Arrhenius_fit_of_D": {"activation_energy_eV": {"r²SCAN": 1.16, "HSE06": 1.25, "DD-PBE0": 1.3, "HISS": 1.36, "HSE06, relaxed": 1.27}, "log10_of_D0_in_cm²/s": {"r²SCAN": -2.0, "HSE06": -1.3, "DD-PBE0": -0.9, "HISS": -1.0, "HSE06, relaxed": -1.1}}, "notes": ["The defect was undone at 54 minima of charge +1, and the film gained under 0.05 eV at each."], "run_times": ["rough r²SCAN relaxations of a search, in our DFT code, 46 runs (180 atoms): 47 to 220 s each on 4 vCPUs (AMD EPYC, Intel Xeon).", "rough r²SCAN searches for saddles, from guesses or nudged elastic bands, with their descents, in our DFT code, 120 runs (181 atoms): 780 to 4,611 s each on 4 vCPUs (AMD EPYC, Intel Xeon).", "rough r²SCAN searches for saddles, from guesses or nudged elastic bands, with their descents, in our DFT code, 16 runs (181 atoms): 64 to 646 s each on 8 vCPUs (AMD EPYC, Intel Xeon).", "rough r²SCAN relaxations of a search, in our DFT code, 14 runs (180 atoms): 26 to 213 s each on 8 vCPUs (AMD EPYC, Intel Xeon).", "r²SCAN relaxation and single point, in our DFT code, 6 runs (181 atoms): 12 to 15 s each on one H200.", "single points in HSE06, DD-PBE0, HISS, with the search for lower states, in our DFT code, 18 runs (181 atoms): 39 to 53 s each on one H200.", "HSE06 relaxation and single point, in our DFT code, 6 runs (181 atoms): 21 to 28 s each on one H200.", "the whole cell's rough r²SCAN force constants, by finite differences, in our DFT code, 18 runs (181 atoms): 128 to 171 s each on one H200.", "r²SCAN saddle search and single point, in our DFT code, 12 runs (181 atoms): 13 to 17 s each on one H200.", "HSE06 saddle search and single point, in our DFT code, 12 runs (181 atoms): 29 to 72 s each on one H200.", "the molecule H₂ in each method, in our DFT code (2 atoms): 149 s on 8 vCPUs (AMD EPYC).", "r²SCAN saddle search and single point, in our DFT code, 8 runs (181 atoms): 263 to 566 s each on 8 vCPUs (AMD EPYC, Intel Xeon).", "single points in HSE06, DD-PBE0, HISS, with the search for lower states, in our DFT code, 8 runs (181 atoms): 39 to 65 s each on one H100.", "HSE06 saddle search and single point, in our DFT code, 8 runs (181 atoms): 31 to 76 s each on one H100.", "the whole cell's rough r²SCAN force constants, by finite differences, in our DFT code, 8 runs (181 atoms): 143 to 207 s each on one H100."]}